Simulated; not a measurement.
{"formula": "Fe3Co3Ga2", "space_group": "Pmmm", "property": "magnetic moments under pressure", "method": {"name": "r²SCAN, from cells of slightly less and more volume with the shape and atoms relaxed, at 0 K", "program": "dft", "known_error": "In our tests of r²SCAN on three strongly magnetic metals, the net moment's fall with pressure was within 12% of the measured one in two of them, but three times too small in YFe₂, and in 29 crystals whose d ln m/d ln V was 1 or more, another meta-GGA found no magnetic order in half, and typically differed by a factor of two in the rest."}, "notes": ["The remaining notes are on the crystal's structure and ground state.", "r²SCAN puts the magnetic metals Cr, Fe and Co too low in energy beside many of their compounds, so one that has been made can seem unstable, most of all where that element is among its competing phases.", "r²SCAN can give a metal moments that are too large, or that the real one lacks, and can choose the wrong order."], "structure": {"cell": {"a": 3.953, "b": 3.998, "c": 5.942}, "sites": [["Fe", "1a", 0, 0, 0], ["Fe", "2s", 0.5, 0, 0.2529], ["Co", "1c", 0, 0, 0.5], ["Co", "1f", 0.5, 0.5, 0], ["Co", "1h", 0.5, 0.5, 0.5], ["Ga", "2r", 0, 0.5, 0.2575]], "relaxed_in": "r²SCAN", "starting_structure": "a calculated one from the Alexandria database"}, "values": {"log_moment_slope_with_log_volume": 0.76, "hydrostatic_bulk_modulus_GPa": 171}, "ground_state": {"method": "r²SCAN", "program": "dft", "energy_above_hull_meV_per_atom": 61, "magnetic_order": "ferromagnetic"}, "notes_on_the_results": {"notes": ["With 2% less and more volume (steps of 0.02 in ln V), and the shape and atoms relaxed, in the same magnetic order, the pressure changes by +3.67 and −3.17 GPa, which is a bulk modulus of 171 GPa. Each 1% of volume changes a by 0.26%, b by 0.28% and c by 0.45%.", "The integral of the spin density's size, which is 1.76 μB per atom, changes by −1.38% when squeezed and by +1.64% when stretched, so d ln m/d ln V is 0.76. The net moment changes by −0.148 and +0.203 μB per formula unit."]}, "run_times": {"this_property": ["r²SCAN relaxation in a fixed cell, 8 runs (8 atoms, 972 k-points, spin-polarised): from 17 s (3 steps) to 41 s (4 steps) on 16 vCPUs, summing to 3.7 min."]}}